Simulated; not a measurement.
{"case": "N in place of Si at the interface of SiO₂ on Si(111), abrupt model", "method": "The results below are calculated by density functional theory, and not measured. Each follows the name of its functional. The learned potential PET-MAD relaxed 279 starting structures. From its lowest, undistorted sites and displacements of the best, r²SCAN in our DFT code (PAW, 500 eV, Gaussian smearing of 0.1 eV) relaxed 44 to 0.02 eV/Å on a shifted 3×3 k-mesh, and gave the listed sites' values on 6×6. The slab has a dipole correction. Its two ends are held, at the distance that PET-MAD's relaxation or else the clean cell gave, unless r²SCAN's stress across it was over 0.3 GPa and so reset that. HSE06, also in our DFT code, ran on the whole cell at r²SCAN's structures. Its value is its difference from r²SCAN on 3×3, added to r²SCAN's. Taking that on 2×2 instead moves the energies and shifts that are given by up to 0.08 eV. For the lower density, only each region's lowest site, and any undistorted rival of a distorted one, were relaxed again by r²SCAN in a wider cell, with spin where they had it and values on 3×3. The meshes leave a change of under about 0.03 eV between the densities unresolved. A site has spin only where a moment is given, but HSE06 also allows it on the others that have no wide gap. Nothing has spin–orbit coupling. An HSE06 run that began with spin and ended with under 0.5 μB was repeated with the cell's moment locked at 1 μB, and the lower of the two counts. Where r²SCAN's single point on 3×3 had lost the moment that its relaxation had, the relaxation's lower state counts.", "check_against_measurements": "This method failed its check against measurements: at Si/SiO₂, r²SCAN missed six segregation energies from silicon's interior by 0.46 eV (root mean square), binding all five donors and acceptors 0.4 to 0.5 eV too weakly, and HSE06 did no better. Four energies that involve the oxide's interior put the dopant 2.5 to 4.6 eV too high there, and five potential steps missed measured changes in the band offset, mostly at unknown densities of dopant, by 1.06 eV, against 0.64 eV for guessing no change. No measurement tested the offsets themselves, which site is lowest, or any interface but SiO₂ on Si and on SiC.", "numerical_checks": "In 13 cases at insulators, r²SCAN single points in VASP came within 0.06 eV of our DFT code's for one segregation energy each and any shift, and a finer k-mesh moved those by up to 0.03 eV. A longer search found no lower site for that energy, but for a form of Se in Si that only a dense sheet can take.", "limits": "This is one ordered interface at 0 K, with one dopant atom in each cell. It has no steps, dislocations, vacancies, clusters or second phases, which can dominate a real sample, and nothing tests whether so much of the dopant would dissolve.", "interface": "Calculated figures here are r²SCAN's, unless another method is named. The slab has 30 Å of Si(111), at r²SCAN's lattice constant (a = 5.444 Å), under 14 Å of SiO₂. The oxide is one small network of SiO₄ tetrahedra, of about 2.4 g/cm³ on average, which stands in for the glass but repeats with the cell. The middle of its widest cage is about 2.8 Å from the nearest atom. No bond dangles, and hydrogen closes both outer faces. The cell has four Si atoms that bond both to O and to the semiconductor, with which they are counted. They lie in one plane, and each has one O neighbour. It is from 256 networks that were annealed by switching bonds under a model of springs. Of the denser ones with this bonding, the learned potential PET-MAD picked and annealed four of low energy, and r²SCAN's energies chose among those. A real interface has many local structures, and this is only one. It was relaxed in r²SCAN with its top free, and its outer atoms at both ends are held from then on. Two dozen coolings of 3 ps with PET-MAD, which began at 700 to 1900 K, reached no lower structure (by more than 0.015 eV, once r²SCAN had relaxed the nearest).", "definitions": "The segregation energy is that of the cell with N on the lowest site found at the interface, less that with it on the lowest found in one side's interior, both in place of Si. It is negative where the dopant prefers the interface, which reaches from about 4.3 Å under the boundary to 2.9 Å over it. The boundary is the height at which Si, below, meets SiO₂. The energies in sites count from that lowest site at the interface. Every cell is neutral and has one dopant, so in an interior too the dopants form a sheet. Its carriers can pass to the other side, 1 to 2 nm away, so that reference isn't a bulk crystal's at a set Fermi level. The shift, or potential step, is the rise that the dopant gives to the bands of SiO₂ against those of Si, from the electrostatic potential at each side's deep atoms. N was also tried in place of O or as an interstitial, with DFT only where the potential put that near the lowest. Sites that replace different atoms are compared at the chemical potentials that the crystals Si and SiO₂ set, which is the oxygen-poor limit, with silica or germania in the quartz form.", "warnings": ["Some of these results are doubtful; see the notes after them."], "dopant_density_in_1e14_per_cm2": 1.95, "segregation_energy_eV": {"from the interior of Si": {"r2SCAN": -1.05, "HSE06": -1.06}, "from the interior of SiO₂": {"r2SCAN": null, "HSE06": null}}, "potential_step_eV": {"r2SCAN": -0.31, "HSE06": -0.25}, "lowest_site_at_the_interface": {"relaxed_in": "r2SCAN", "place": "the second atomic layer of Si", "sort": "in place of Si", "height_over_the_boundary_A": -1.8, "neighbours": "3 Si at 1.81 to 1.83 Å", "replaces_atom": 5, "moved_off_that_site_A": 0.5, "moment_muB": {"r2SCAN": 0.7}}, "partition_energy_eV": {"inside SiO₂ less inside Si": {"r2SCAN": null, "HSE06": null}}, "at_a_lower_density_in_r2SCAN": {"dopant_density_in_1e14_per_cm2": 0.65, "segregation_energy_eV": {"from the interior of Si": -1.07, "from the interior of SiO₂": null}, "potential_step_eV": -0.08, "neighbours_at_the_interface": "3 Si at 1.81 to 1.82 Å"}, "over_all_sorts_of_site_in_r2SCAN": {"lowest_sort": {"at the interface": "in place of O", "inside Si": "as an interstitial"}, "segregation_energy_eV": {"from the interior of Si": -1.32}, "potential_step_eV": 0.83}, "sites": [{"relaxed_in": "r2SCAN", "place": "the interior of Si", "sort": "in place of Si", "height_over_the_boundary_A": -13.3, "neighbours": "4 Si at 1.91 to 2.20 Å", "replaces_atom": 35, "counts_as_the_interface": false, "energy_eV": {"r2SCAN": 1.24}}, {"relaxed_in": "r2SCAN", "place": "the interior of Si", "sort": "in place of Si", "height_over_the_boundary_A": -13.2, "neighbours": "3 Si at 1.83 to 1.86 Å", "replaces_atom": 35, "moved_off_that_site_A": 0.5, "moment_muB": {"r2SCAN": 0.9}, "counts_as_the_interface": false, "energy_eV": {"r2SCAN": 1.05, "HSE06": 1.06}}, {"relaxed_in": "r2SCAN", "place": "the interior of Si", "sort": "as an interstitial", "height_over_the_boundary_A": -11.7, "neighbours": "3 Si at 1.72 to 1.78 Å", "largest_move_of_another_atom_A": 0.6, "moment_muB": {"r2SCAN": 1.0}, "counts_as_the_interface": false, "energy_eV": {"r2SCAN": 0.78}}, {"relaxed_in": "r2SCAN", "place": "the sixth atomic layer of Si", "sort": "in place of Si", "height_over_the_boundary_A": -8.0, "neighbours": "3 Si at 1.82 to 1.85 Å", "replaces_atom": 21, "moved_off_that_site_A": 0.5, "moment_muB": {"r2SCAN": 0.9}, "counts_as_the_interface": false, "energy_eV": {"r2SCAN": 0.97}}, {"relaxed_in": "r2SCAN", "place": "the third atomic layer of Si", "sort": "in place of Si", "height_over_the_boundary_A": -3.8, "neighbours": "3 Si at 1.81 to 1.85 Å", "replaces_atom": 9, "moved_off_that_site_A": 0.5, "moment_muB": {"r2SCAN": 0.9}, "counts_as_the_interface": true, "energy_eV": {"r2SCAN": 0.75}, "potential_step_eV": {"r2SCAN": 0.02}}, {"relaxed_in": "r2SCAN", "place": "the second atomic layer of Si", "sort": "in place of Si", "height_over_the_boundary_A": -1.8, "neighbours": "3 Si at 1.81 to 1.83 Å", "replaces_atom": 5, "moved_off_that_site_A": 0.5, "moment_muB": {"r2SCAN": 0.7}, "counts_as_the_interface": true, "energy_eV": {"r2SCAN": 0.0, "HSE06": 0.0}, "potential_step_eV": {"r2SCAN": -0.31, "HSE06": -0.25}}, {"relaxed_in": "r2SCAN", "place": "the second atomic layer of Si", "sort": "in place of Si", "height_over_the_boundary_A": -1.8, "neighbours": "3 Si at 1.81 to 1.84 Å", "replaces_atom": 5, "moved_off_that_site_A": 0.4, "moment_muB": {"r2SCAN": 0.8}, "counts_as_the_interface": true, "energy_eV": {"r2SCAN": 0.15}, "potential_step_eV": {"r2SCAN": -0.31}}, {"relaxed_in": "r2SCAN", "place": "the second atomic layer of Si", "sort": "in place of Si", "height_over_the_boundary_A": -1.8, "neighbours": "3 Si at 1.81 to 1.84 Å", "replaces_atom": 5, "moved_off_that_site_A": 0.5, "moment_muB": {"r2SCAN": 0.8}, "counts_as_the_interface": true, "energy_eV": {"r2SCAN": 0.12, "HSE06": 0.17}, "potential_step_eV": {"r2SCAN": -0.28, "HSE06": -0.28}}, {"relaxed_in": "r2SCAN", "place": "the second atomic layer of Si", "sort": "in place of Si", "height_over_the_boundary_A": -1.7, "neighbours": "3 Si at 1.84 to 1.85 Å", "replaces_atom": 8, "moved_off_that_site_A": 0.5, "counts_as_the_interface": true, "energy_eV": {"r2SCAN": 0.33}, "potential_step_eV": {"r2SCAN": -0.34}}, {"relaxed_in": "r2SCAN", "place": "the first atomic layer of Si", "sort": "in place of Si", "height_over_the_boundary_A": -1.5, "neighbours": "3 Si at 1.82 to 1.87 Å", "replaces_atom": 4, "moved_off_that_site_A": 0.8, "largest_move_of_another_atom_A": 0.8, "counts_as_the_interface": true, "energy_eV": {"r2SCAN": 1.83}, "potential_step_eV": {"r2SCAN": 0.06}}, {"relaxed_in": "r2SCAN", "place": "the interface", "sort": "in place of O", "height_over_the_boundary_A": 0.8, "neighbours": "2 Si at 1.63 to 1.67 Å", "replaces_atom": 113, "counts_as_the_interface": true, "energy_eV": {"r2SCAN": -0.53}, "potential_step_eV": {"r2SCAN": 0.87}}, {"relaxed_in": "r2SCAN", "place": "the interface", "sort": "in place of O", "height_over_the_boundary_A": 0.8, "neighbours": "2 Si at 1.64 to 1.67 Å", "replaces_atom": 125, "moment_muB": {"r2SCAN": 0.4}, "counts_as_the_interface": true, "energy_eV": {"r2SCAN": -0.54, "HSE06": -0.36}, "potential_step_eV": {"r2SCAN": 0.83, "HSE06": null}}, {"relaxed_in": "r2SCAN", "place": "the interior of SiO₂", "sort": "in place of O", "height_over_the_boundary_A": 5.6, "neighbours": "2 Si at 1.71 to 1.72 Å", "replaces_atom": 118, "moment_muB": {"r2SCAN": 0.9}, "counts_as_the_interface": false, "energy_eV": {"r2SCAN": 0.3}, "raises_the_upper_ends_levels_against_the_lowers_by_eV": {"r2SCAN": 0.64}}, {"relaxed_in": "r2SCAN", "place": "the interior of SiO₂", "sort": "in place of Si", "height_over_the_boundary_A": 5.8, "neighbours": "3 O at 1.40 to 1.44 Å", "replaces_atom": 86, "moved_off_that_site_A": 1.3, "largest_move_of_another_atom_A": 0.9, "moment_muB": {"r2SCAN": 0.9}, "counts_as_the_interface": false, "energy_eV": {"r2SCAN": 12.78, "HSE06": 12.41}, "raises_the_upper_ends_levels_against_the_lowers_by_eV": {"r2SCAN": 0.89}}, {"relaxed_in": "r2SCAN", "place": "the interior of SiO₂", "sort": "in place of Si", "height_over_the_boundary_A": 7.0, "neighbours": "3 O at 1.37 to 1.42 Å", "replaces_atom": 86, "largest_move_of_another_atom_A": 0.8, "moment_muB": {"r2SCAN": 0.9}, "counts_as_the_interface": false, "energy_eV": {"r2SCAN": 12.83}}, {"relaxed_in": "r2SCAN", "place": "the interior of SiO₂", "sort": "in place of O", "height_over_the_boundary_A": 7.3, "neighbours": "2 Si at 1.71 Å", "replaces_atom": 132, "moment_muB": {"r2SCAN": 0.9}, "counts_as_the_interface": false, "energy_eV": {"r2SCAN": 0.3}, "raises_the_upper_ends_levels_against_the_lowers_by_eV": {"r2SCAN": 0.52}}], "change_in_an_electrons_potential_energy": {"about": "In r²SCAN, with the dopant on that lowest site: the median over the other atoms in slices of 4 Å, against the deep atoms of Si.", "height_over_the_boundary_A": [-29, -26, -22, -18, -14, -11, -6, -2, 2, 6, 10, 13], "eV": [0.0, 0.0, 0.0, 0.0, 0.0, 0.01, 0.02, -0.08, -0.32, -0.32, -0.31, -0.31]}, "why_null": ["For r²SCAN's segregation energy from SiO₂, HSE06's segregation energy from SiO₂, r²SCAN's partition energy, HSE06's partition energy and the lower density's energy from SiO₂: such values for the interior of SiO₂ missed measurements by 2.5 eV or more, so the calculated energies in the oxide are given only in sites.", "For a shift in sites: HSE06's two k-meshes disagree, giving +0.71 and +0.86 eV."], "structures": {"about": "Cartesian positions in Å, both relaxed in r²SCAN. The doped one has the lowest site at the interface, and began with the dopant displaced on a site that was already among the lowest. Atoms count from 1.", "cell": [[7.6995, 0.0, 0.0], [-3.8497, 6.668, 0.0], [0.0, 0.0, 59.3645]], "boundary_z": 37.83, "held_atoms": [73, 74, 75, 76, 77, 78, 79, 80, 81, 82, 83, 84, 85, 87, 95, 97, 102, 103, 104, 105, 106, 133, 135, 136, 137], "clean": ["Si -0.003 0.026 36.989", "Si 1.909 3.301 36.971", "Si -1.857 3.451 37.050", "Si -0.095 6.568 37.022", "Si 0.038 4.425 36.076", "Si 3.847 4.451 36.265", "Si 5.708 1.147 36.424", "Si 1.915 1.099 36.168", "Si 0.008 4.441 33.764", "Si 3.843 4.448 33.896", "Si 5.740 1.131 33.997", "Si 1.921 1.112 33.829", "Si 3.852 2.231 33.096", "Si 1.938 5.596 33.103", "Si -1.942 5.554 33.063", "Si -0.036 2.196 33.088", "Si 3.852 2.227 30.738", "Si 1.931 5.580 30.741", "Si -1.939 5.557 30.711", "Si -0.023 2.209 30.729", "Si 7.694 0.002 29.917", "Si 1.913 3.341 29.978", "Si 5.767 3.334 29.932", "Si 3.845 0.005 29.950", "Si 7.693 0.003 27.568", "Si 1.916 3.339 27.609", "Si 5.768 3.335 27.578", "Si 3.845 0.004 27.591", "Si -0.004 4.449 26.805", "Si 3.838 4.444 26.799", "Si 5.766 1.114 26.792", "Si 1.921 1.120 26.804", "Si -0.004 4.448 24.446", "Si 3.841 4.445 24.442", "Si 5.767 1.114 24.437", "Si 1.921 1.117 24.445", "Si 3.843 2.225 23.651", "Si 1.918 5.559 23.653", "Si -1.931 5.560 23.663", "Si -0.005 2.226 23.657", "Si 3.845 2.225 21.294", "Si 1.920 5.558 21.296", "Si -1.930 5.559 21.303", "Si -0.004 2.225 21.299", "Si -0.004 0.002 20.513", "Si 1.919 3.336 20.510", "Si -1.929 3.337 20.513", "Si 3.844 0.002 20.512", "Si -0.003 0.002 18.155", "Si 1.921 3.336 18.153", "Si -1.928 3.336 18.155", "Si 3.845 0.001 18.154", "Si -0.004 4.447 17.367", "Si 3.846 4.447 17.368", "Si 5.771 1.113 17.369", "Si 1.921 1.113 17.367", "Si -0.003 4.447 15.009", "Si 3.847 4.447 15.010", "Si 5.772 1.113 15.011", "Si 1.922 1.113 15.010", "Si 3.847 2.224 14.224", "Si 1.922 5.558 14.224", "Si -1.928 5.558 14.223", "Si -0.003 2.224 14.224", "Si 3.848 2.223 11.867", "Si 1.923 5.558 11.867", "Si -1.927 5.557 11.866", "Si -0.002 2.223 11.867", "Si 7.698 0.001 11.080", "Si 1.923 3.335 11.080", "Si 5.773 3.335 11.080", "Si 3.848 0.001 11.080", "Si 0.000 0.000 8.728", "Si 1.925 3.334 8.728", "Si -1.925 3.334 8.728", "Si 3.850 0.000 8.728", "Si 0.000 4.445 7.942", "Si 3.850 4.445 7.942", "Si 5.775 1.111 7.942", "Si 1.925 1.111 7.942", "H 0.000 4.445 6.457", "H 3.850 4.445 6.457", "H 5.775 1.111 6.457", "H 1.925 1.111 6.457", "Si 2.287 1.168 51.659", "Si 2.491 3.436 44.731", "Si 1.581 5.508 50.801", "Si 3.311 1.171 46.487", "Si -0.495 3.458 43.922", "Si 3.984 6.159 40.111", "Si -1.504 6.296 43.937", "Si 6.313 1.844 46.240", "Si -1.431 3.344 48.886", "Si 3.271 2.044 42.216", "Si -0.104 3.111 51.699", "Si 1.782 3.826 40.104", "Si 3.868 3.603 50.452", "Si -0.815 6.386 49.168", "Si 3.232 6.323 44.504", "Si -0.975 5.029 39.561", "Si 6.200 1.301 42.102", "H -1.187 3.105 52.683", "H 4.755 4.374 51.335", "H 2.774 0.407 52.812", "H 2.295 6.449 51.670", "O 2.065 0.166 50.391", "O 0.715 6.342 49.714", "O -0.356 0.714 45.705", "O -2.202 5.630 40.468", "O 1.002 3.012 44.299", "O 2.234 2.674 41.144", "O 4.702 1.626 41.550", "O -0.373 6.230 38.627", "O 2.866 2.672 46.100", "O 1.775 3.212 38.610", "O 2.524 5.002 45.069", "O -0.909 2.472 47.642", "O 3.476 3.057 43.483", "O 0.186 0.079 38.617", "O 0.293 4.436 40.406", "O 2.616 4.533 50.013", "O 2.847 0.781 47.976", "O -1.190 4.918 48.621", "O -3.062 5.897 43.852", "O -1.621 3.825 38.657", "O -0.893 2.714 42.561", "O -0.567 5.029 43.649", "O 2.921 4.956 40.202", "O 2.675 0.153 45.421", "O 4.912 1.086 46.415", "O 6.100 0.307 43.385", "O -1.481 3.035 45.142", "O 0.621 4.569 51.729", "O 2.603 0.710 42.792", "O 3.382 2.294 51.261", "O 0.907 1.902 52.067", "O -0.637 2.844 50.195", "O 4.677 3.134 49.123", "O 7.243 0.670 41.044"], "doped": ["Si -0.067 0.086 36.991", "Si 2.264 3.097 37.075", "Si -1.654 3.616 36.836", "Si -0.126 6.330 36.787", "N -0.397 4.681 36.035", "Si 3.914 4.510 36.307", "Si 5.669 1.185 36.348", "Si 1.907 1.028 36.171", "Si -0.196 4.564 34.241", "Si 3.724 4.511 33.969", "Si 5.677 1.178 34.006", "Si 1.814 1.198 33.871", "Si 3.767 2.294 33.181", "Si 1.744 5.605 33.319", "Si -2.043 5.617 33.196", "Si -0.135 2.372 33.293", "Si 3.751 2.297 30.841", "Si 1.778 5.611 30.940", "Si -2.036 5.617 30.855", "Si -0.121 2.338 30.921", "Si 7.562 0.085 30.168", "Si 1.810 3.409 30.103", "Si 5.669 3.408 30.060", "Si 3.739 0.065 30.089", "Si 7.588 0.070 27.791", "Si 1.824 3.400 27.747", "Si 5.681 3.398 27.717", "Si 3.754 0.059 27.736", "Si -0.092 4.508 26.944", "Si 3.749 4.519 26.972", "Si 5.679 1.170 26.954", "Si 1.818 1.170 26.980", "Si -0.080 4.499 24.592", "Si 3.764 4.506 24.612", "Si 5.694 1.162 24.600", "Si 1.836 1.163 24.618", "Si 3.765 2.277 23.833", "Si 1.845 5.610 23.810", "Si -2.008 5.611 23.820", "Si -0.080 2.274 23.816", "Si 3.780 2.267 21.472", "Si 1.859 5.600 21.456", "Si -1.993 5.601 21.463", "Si -0.066 2.265 21.460", "Si -0.065 0.043 20.672", "Si 1.860 3.376 20.675", "Si -1.992 3.376 20.681", "Si 3.783 0.045 20.679", "Si -0.051 0.033 18.316", "Si 1.874 3.366 18.319", "Si -1.977 3.367 18.323", "Si 3.798 0.035 18.321", "Si -0.050 4.478 17.537", "Si 3.800 4.477 17.533", "Si 5.724 1.144 17.534", "Si 1.876 1.144 17.532", "Si -0.036 4.468 15.179", "Si 3.814 4.468 15.177", "Si 5.739 1.135 15.177", "Si 1.890 1.134 15.176", "Si 3.816 2.245 14.390", "Si 1.891 5.578 14.392", "Si -1.959 5.578 14.391", "Si -0.034 2.245 14.392", "Si 3.830 2.235 12.035", "Si 1.905 5.569 12.036", "Si -1.945 5.569 12.035", "Si -0.020 2.236 12.035", "Si 7.681 0.012 11.250", "Si 1.906 3.346 11.250", "Si 5.756 3.346 11.249", "Si 3.831 0.012 11.249", "Si 0.000 0.000 8.898", "Si 1.925 3.334 8.898", "Si -1.925 3.334 8.898", "Si 3.850 0.000 8.898", "Si 0.000 4.445 8.112", "Si 3.850 4.445 8.112", "Si 5.775 1.111 8.112", "Si 1.925 1.111 8.112", "H 0.000 4.445 6.627", "H 3.850 4.445 6.627", "H 5.775 1.111 6.627", "H 1.925 1.111 6.627", "Si 2.287 1.168 51.659", "Si 2.548 3.406 44.743", "Si 1.581 5.508 50.801", "Si 3.352 1.159 46.492", "Si -0.437 3.425 43.927", "Si 4.042 6.156 40.061", "Si -1.449 6.274 43.932", "Si 6.353 1.814 46.249", "Si -1.430 3.340 48.885", "Si 3.342 2.009 42.226", "Si -0.104 3.111 51.699", "Si 1.856 3.810 40.116", "Si 3.868 3.603 50.452", "Si -0.814 6.380 49.169", "Si 3.287 6.303 44.519", "Si -0.857 4.985 39.423", "Si 6.276 1.270 42.114", "H -1.187 3.105 52.683", "H 4.755 4.374 51.335", "H 2.774 0.407 52.812", "H 2.295 6.449 51.670", "O 2.065 0.166 50.391", "O 0.715 6.341 49.715", "O -0.308 0.679 45.736", "O -2.116 5.614 40.268", "O 1.059 2.978 44.313", "O 2.301 2.681 41.183", "O 4.776 1.599 41.556", "O -0.215 6.098 38.420", "O 2.924 2.668 46.126", "O 1.831 3.140 38.643", "O 2.576 4.976 45.062", "O -0.895 2.467 47.648", "O 3.543 2.996 43.513", "O 0.093 0.186 38.623", "O 0.365 4.438 40.367", "O 2.616 4.533 50.013", "O 2.860 0.767 47.971", "O -1.192 4.913 48.622", "O -3.010 5.879 43.858", "O -1.402 3.782 38.464", "O -0.817 2.690 42.554", "O -0.515 4.999 43.672", "O 3.017 4.919 40.162", "O 2.719 0.165 45.403", "O 4.953 1.053 46.428", "O 6.150 0.303 43.415", "O -1.431 2.990 45.135", "O 0.621 4.569 51.729", "O 2.664 0.659 42.758", "O 3.382 2.294 51.261", "O 0.907 1.902 52.067", "O -0.637 2.844 50.195", "O 4.678 3.130 49.123", "O 7.340 0.598 41.102"]}, "notes_on_the_results": {"warnings": ["At the interface r²SCAN puts N 0.54 eV lower in place of O, so the main values aren't those of its lowest site.", "The doped cell has a partly filled band. So its step includes the band bending in Si by any carriers that balance the dopant's charge, and isn't a change in the band offset.", "Inside Si, r²SCAN puts N 0.27 eV lower as an interstitial, so the main value from there isn't counted from its lowest site."]}, "run_times": ["r²SCAN relaxation in our DFT code, 70 runs (139 to 140 atoms): 63 to 1,868 s each on 16 vCPUs (AMD EPYC, Intel Xeon).", "search of the dopant's sites with the learned potential PET-MAD (139 atoms): 823 s on 16 vCPUs (AMD EPYC).", "r²SCAN single point in our DFT code, 28 runs (2 to 140 atoms): 4 to 273 s each on 16 vCPUs (AMD EPYC).", "run in our DFT code that needed a larger machine, 14 runs (139 to 140 atoms): 343 to 799 s each on 16 vCPUs (AMD EPYC).", "r²SCAN single point in our DFT code, 17 runs (139 to 417 atoms): 158 to 1,966 s each on 60 vCPUs (AMD EPYC, Intel Xeon).", "HSE06 single point in our DFT code, 13 runs (2 to 139 atoms): 7 to 600 s each on 16 vCPUs (AMD EPYC, Intel Xeon).", "HSE06 single point in our DFT code, 5 runs (139 atoms): 247 to 362 s each on 32 vCPUs (AMD EPYC).", "HSE06 single point in our DFT code (139 atoms): 177 s on 60 vCPUs (Intel Xeon).", "r²SCAN relaxation in our DFT code, 4 runs (417 atoms): 116 to 748 s each on 32 vCPUs (AMD EPYC).", "r²SCAN single point in our DFT code, 2 runs (417 atoms): 122 to 318 s each on 32 vCPUs (AMD EPYC).", "run in our DFT code that needed a larger machine (417 atoms): 1,131 s on 32 vCPUs (AMD EPYC).", "r²SCAN relaxation in our DFT code (417 atoms): 756 s on 60 vCPUs (AMD EPYC).", "run in our DFT code that needed a larger machine (417 atoms): 1,643 s on 60 vCPUs (Intel Xeon).", "r²SCAN band edges of a bulk crystal in our DFT code, 2 runs (2 atoms): 4 to 5 s each on 16 vCPUs (AMD EPYC).", "HSE06 band edges of a bulk crystal in our DFT code (2 atoms): 6 s on 16 vCPUs (AMD EPYC)."]}